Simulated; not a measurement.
{"formula": "MnSnRuO6", "space_group": "P4_2nm", "property": "Mössbauer parameters", "of": {"nucleus": "119Sn"}, "method": {"name": "r²SCAN", "program": "dft", "known_error": "In our tests its isomer shifts missed 27 measured ones by 0.12 mm/s on average, and its splittings were typically a quarter off, and too large for tin(II)."}, "notes": ["The parameters are for atoms at rest. Velocities are for the γ ray of 23.87 keV. They are calculated without the U, on the structure and in the magnetic order that r²SCAN+U gave. The splitting has the sign of eQVzz, for the excited level's tabulated quadrupole moment Q of −132 mb (Stone, IAEA, INDC(NDS)-0833, 2021).", "The hyperfine field rests on the calculated magnetic order, leaves out its orbital and dipolar parts, and isn't given as a value. At Sb in Pd₂MnSb it was 15% too large (Phys. Rev. C 13, OSTI 7362589).", "The isomer shift is against CaSnO₃ or SnO₂, from the density at the nucleus by a straight line that is fitted to the measured shifts of 27 sites. How well it ranks similar crystals hasn't been tested.", "Spin–orbit coupling is left out, which can move the gradients at and beside Sn. In our tests it moved some heavy elements' by next to nothing, and Bi's in Bi₂Se₃ by over half.", "The gradients are those of the magnetic state, whose order, uneven filling of the orbitals or slight distortion can give a site a gradient or an asymmetry that the structure's symmetry forbids.", "Where the asymmetry is near 1, the signs and Vzz's axis say little.", "The remaining notes are on the crystal's structure and ground state.", "The magnetic orders were compared without spin–orbit coupling, which is strong on Ru, and can change which is lowest.", "r²SCAN+U can choose the wrong magnetic order, or give one to a crystal that really has none."], "caution": "The crystal's structure or ground state is in some doubt; see the notes after the results.", "structure": {"cell": {"a": 4.574, "c": 9.219}, "sites": [["Mn", "2a", 0, 0, 0], ["Sn", "2a", 0, 0, 0.3329], ["Ru", "2a", 0, 0, 0.6663], ["O", "4c", 0.1839, 0.1839, 0.8387], ["O", "4c", 0.2007, 0.2007, 0.5031], ["O", "4c", 0.1961, 0.1961, 0.1583]], "relaxed_in": "r²SCAN+U (U = 1.7 eV on Mn)", "starting_structure": "a calculated one from the Alexandria database"}, "values": {"sites": {"Sn": {"isomer_shift_mm_per_s": 0.2, "quadrupole_splitting_mm_per_s": 0.5, "Vzz_1e21_V_per_m2": 5.2, "asymmetry": 0.99, "contact_hyperfine_field_T": null}}}, "ground_state": {"method": "r²SCAN+U", "program": "dft", "energy_above_hull_meV_per_atom": 46, "magnetic_order": "ferrimagnetic"}, "notes_on_the_results": {"notes": ["At Sn the asymmetry is so near 1 that the quadrupole splitting and Vzz have no sign.", "At Sn the calculation gives a contact hyperfine field of +15.3 T, counted as positive along the crystal's net spin moment.", "By Löwdin's projections, Sn's valence shell holds 0.83 s and 1.45 p electrons, of which the p orbital along the axis of Vzz holds 0.49 electrons, and the two across it 0.48 each on average. These counts move charge from anions to cations, so they compare only between sites with like neighbours, and to about 0.03 electron. In our tests an imbalance of under 0.2 electron followed the gradient poorly. In a few test crystals an s electron was worth about +3.6 mm/s of shift, and a p electron −0.4.", "The remaining notes are on the crystal's structure and ground state.", "The electrons with a U may settle in several states, and this is the lowest that a search found in this cell.", "The crystal has moments on Ru, which has no U, and in our tests on such compounds so narrow a gap in r²SCAN+U was typically a seventh of HSE06's."]}, "run_times": {"this_property": ["r²SCAN single point, 3 runs (18 atoms, spin-polarised): from 41 s (75 k-points) to 90 s (192 k-points) on 4 vCPUs (AMD EPYC), summing to 2.9 min.", "r²SCAN single point with electric field gradients (18 atoms, 192 k-points, spin-polarised): 84 s on 4 vCPUs (AMD EPYC).", "Together these used 17 vCPU-minutes."]}}